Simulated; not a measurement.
{"formula": "Cd2ZnO3", "space_group": "Imm2", "property": "point defect", "of": {"defect": "Cr on Zn's site"}, "method": {"name": "HSE06 supercell at one k-point, with the atoms held where r²SCAN left them after a search in PBEsol, and corrected for its size", "program": "VASP 6.6.1, with our DFT code for the band gap and the permittivities, and pydefect 0.10.1 for the correction", "known_error": "Twelve levels of V to Ni in five semiconductors, none an oxide or halide, lay 0.2 eV too near the valence band on average and up to 0.75."}, "notes": ["Charges from +4 to +2 were calculated, in a supercell of 54 atoms whose images lie 10.3 Å apart. There, at one mean-value k-point, away from Γ, VASP relaxed 20 defect structures with PBEsol, and then, with r²SCAN, the best at each charge that the defect held. A relaxation stops, often at its first step in the second functional, once it is predicted to gain under 4 meV more in the first or 8 meV in the second, and that gain is counted. One that runs out of steps may have up to 50 meV left. The size correction (after Kumagai and Oba) uses a static permittivity of 11.1 to 11.8 by axis, from our DFT code's perturbation theory with r²SCAN. That functional gives this crystal a direct gap of only 0.23 eV, so the permittivity is a rough one, from a coarse k-mesh that avoids the points of high symmetry.", "Only the nearest neighbours are listed, so longer bonds may be left out.", "The remaining notes are on the crystal's structure and ground state.", "The gap of an oxide of Zn, Cd, In or tetravalent Sn in r²SCAN is often half the real one."], "caution": "Some of these results are doubtful; see the notes after them.", "structure": {"cell": {"a": 3.42, "b": 10.414, "c": 4.924}, "sites": [["Cd", "4d", 0, 0.3369, 0], ["Zn", "2a", 0, 0, 0.0044], ["O", "2b", 0, 0.5, 0.7157], ["O", "4d", 0, 0.1548, 0.7773]], "relaxed_in": "r²SCAN", "starting_structure": "a calculated one from the Alexandria database"}, "values": {"host_band_gap_eV": 1.26, "stable_charges": null, "transition_levels": [{"charges": "+2/+1", "above_valence_band_eV": null, "below_conduction_band_eV": null}, {"charges": "+1/0", "above_valence_band_eV": null, "below_conduction_band_eV": null}]}, "ground_state": {"method": "r²SCAN", "program": "our DFT code", "energy_above_hull_meV_per_atom": 77, "magnetic_order": "none"}, "notes_on_the_results": {"notes": ["VASP then ran HSE06 on three of the defect's structures and on the perfect cell, with the atoms held. Those are the states that were stable in r²SCAN or might become so, with any other spin that lay lowest in PBEsol but that neither of the two could hold, and the hybrid hasn't tested any other charge. The valence-band top is the perfect cell's highest level, moved by r²SCAN's step from its k-point to the true top, and the gap of 1.3 eV is HSE06's by our DFT code.", "As the Fermi level rises through the gap, the defect's charge seems to go from +2 to +1, then 0. (+2/+1) isn't settled: at a charge of +1, a further electron may well be held like the one before it, but this method can't show by how much. (+1/0) isn't settled: at a charge of +1, a further electron may well be held like the one before it, but this method can't show by how much. It isn't known whether the defect can turn negative.", "Counting from the valence-band top, the study from r²SCAN's energies, in the same gap, has (+3/+2) at 0.30 eV; (+2/+1) not settled; (+1/0) not settled. Not all of that study's levels are settled.", "At a charge of +2, with two unpaired electrons and 97% of the atoms' spin on one Cr, it has 4 O at 1.78 to 1.81 Å, where Zn had 4 O at 1.96 to 2.00 Å.", "At a charge of +3, HSE06 leaves a force of 0.8 eV/Å, net of any in the perfect cell, on an atom of a localised state that misses being stable by 0.15 eV, so that state might gain up to some tenths of an eV by relaxing.", "At a charge of +2 at least one starting structure didn't settle, or rearranged the whole cell, and is left out. Where Cr has a partly filled d or f shell, its levels are less sure, since its structures and spins come from semilocal functionals, and a hybrid too can misplace such a shell."]}, "run_times": {"this_property": ["Our DFT code, r²SCAN single point (6 atoms, 120 k-points): 5 s on 4 vCPUs (Intel Xeon 6975P-C).", "Our DFT code, HSE06 single point (6 atoms, 243 k-points): 35 s on 16 vCPUs (AMD EPYC).", "Our DFT code, r²SCAN single point with band energies (6 atoms, 243 k-points, bands at 4 k-points): 11 s on 4 vCPUs (Intel Xeon 6975P-C).", "Our DFT code, r²SCAN DFPT permittivity and Born charges with their ground state (6 atoms, 135 k-points): 6.2 min on 4 vCPUs (AMD EPYC 7R32).", "Our DFT code, r²SCAN DFPT Γ-point phonons with their ground state (6 atoms, 135 k-points): 12 min on 4 vCPUs (Intel Xeon 6975P-C).", "pydefect, finite-size charge corrections, 22 runs: 2 to 3 s each on 4 vCPUs (AMD EPYC), summing to 53 s.", "Its runs, timed or not, include those on the perfect crystal, and the semilocal search for the defect's structures."]}}